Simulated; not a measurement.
{"formula": "GdTbAg2Te4", "space_group": "Cmm2", "property": "effective masses", "method": {"name": "r²SCAN+rVV10 without spin–orbit coupling or phonons, as the bare bands' conductivity masses, averaged over each edge's carriers at 300 K", "program": "Our DFT code and BoltzTraP2 26.3.1", "known_error": "We have no test on magnets, whose masses depend strongly on the functional."}, "notes": ["A carrier's mass is the harmonic mean over directions.", "The distance to the next band is the least at one k-point, among the states within 0.1 eV of the edge.", "Real 4f levels, which are left out, can lie within the gap, and then take the place of a band edge.", "The moments are held in their order, which a real crystal may have lost at 300 K. Another order, even of nearly the same energy, can halve or double a heavy mass.", "The remaining notes are on the crystal's structure and ground state.", "Tb is calculated as trivalent, with its 4f electrons held in the core, so their moment and levels are left out. Its PAW file is pslibrary's, regenerated with an added f projector that was set by agreement with VASP.", "Without spin–orbit coupling, a narrow gap in r²SCAN+rVV10 of a compound of Sb, Te, Hg or Tl can be too wide as well as too narrow.", "The ground state's values with spin–orbit coupling are our DFT code's without it, plus the changes that VASP finds in r²SCAN, since our DFT code can't add it with our PAW files that hold 4f electrons in the core.", "r²SCAN+rVV10 can choose the wrong magnetic order, or give one to a crystal that really has none."], "values": {"electron_mass_mₑ": 0.58, "electron_masses_by_direction_mₑ": {"along c": 0.48, "along b": 0.59, "along a": 0.71}, "electron_density_of_states_mass_mₑ": 0.73, "effective_density_of_conduction_states_at_300_K_per_cm3": 1.6e+19, "distance_to_the_next_conduction_band_of_its_spin_eV": 0.04, "hole_mass_mₑ": 0.45, "hole_masses_by_direction_mₑ": {"along c": 0.36, "along a": 0.51, "along b": 0.52}, "hole_density_of_states_mass_mₑ": 0.44, "effective_density_of_valence_states_at_300_K_per_cm3": 7.3e+18, "distance_to_the_next_valence_band_of_its_spin_eV": 0.16}, "structure": {"cell": {"a": 10.078, "b": 10.08, "c": 4.654}, "sites": [["Ag", "4c", 0.25, 0.25, 0], ["Gd", "2a", 0, 0, 0.1972], ["Tb", "2b", 0, 0.5, 0.8028], ["Te", "4d", 0.2039, 0, 0.7106], ["Te", "4e", 0, 0.2979, 0.2873]], "relaxed_in": "r²SCAN+rVV10", "starting_structure": "a calculated one from the Open Quantum Materials Database"}, "ground_state": {"method": "r²SCAN+rVV10", "program": "our DFT code", "energy_above_hull_meV_per_atom": 0, "magnetic_order_without_the_4f_moments_of_Tb": "antiferromagnetic"}, "notes_on_the_results": {"notes": ["The magnetic cell is twice as large as the crystal's primitive cell. That folds the bands, so the next band can be the same one, brought from another wavevector."]}, "run_times": {"this_property": ["Our DFT code, r²SCAN+rVV10 single point with band energies, 7 runs (16 atoms, 90 k-points, spin-polarised): from 37 s (bands at 1 k-point) to 7.0 min (bands at 320 k-points) on 16 vCPUs (Intel Xeon), summing to 28 min.", "BoltzTraP2, band interpolation and Boltzmann transport (16 atoms, 22 bands, 630 irreducible k-points): 24 s on 4 vCPUs (Intel Xeon).", "Together these used 7.5 vCPU-hours."]}}